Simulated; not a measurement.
{"film": "amorphous InGaZnO₄ (cooled at 3 K/ps)", "defect": "one added H", "method": "Plane-wave PAW DFT in VASP 6.6.1, with the potentials In_d, Ga_d_GW, Zn, O and H, at 450 eV, in a periodic amorphous cell of about 72 metal atoms, made self-consistent at the one k-point (¼, ¼, ¼). Each run begins with a rough one in PBEsol, which in a charged cell gives a BRMIX warning, as it starts from neutral atoms. Every run is a single point at a structure that r²SCAN relaxed in our DFT code, in a cell that a learned potential had quenched. A defect's structure is a minimum from a search about one site. It needn't be the lowest there, nor its charge the stable one. The cell has one defect for about 100 O, and a uniform background cancels any charge. Its O are matched to the perfect film's by the least movement, which also names any vacant site, and a distance from the defect is from the nearest of that site and its H. r²SCAN and LAK are meta-GGAs, and HSE06 is a screened hybrid. A shift is a core electron's binding energy, as XPS sees it, less its element's mean in the perfect cell. An initial-state shift has no hole, and is that of the depth of r²SCAN's 1s level, for the metals too. A shift with the hole comes from the cost in total energy of taking an electron from one atom's O 1s, In 3d, Ga 2p or Zn 2p shell and out of the cell, while the valence electrons relax, without spin, and the atoms and the other core electrons are held. That cost less the 1s level's depth is set against its mean over eight O, or two atoms of that metal, drawn at random from the perfect cell, and the difference is added to the initial-state shift. A defect's cell is aligned with the perfect one on the levels of the half of the atoms that lie furthest from the defect. The atoms described are any hydroxyl's O, the nearest metal to any H on metal and, where electrons are trapped, the nearby metal or pair of metals whose spheres gain most s electrons in r²SCAN. Beside an H, those must also match the metals that hold the electrons in our DFT code. If that leaves no O or no metal, the most changed one is added, which is that within 4 Å whose 1s level the defect moves most, up or down. In, Ga and Zn count as bonded to O within 2.65, 2.35 and 2.5 Å, and to H within 2.45, 2.2 and 2.25, and H to O within 1.3.", "film's_making": "The film is modelled by 8 cubic, periodic and stoichiometric cells of 168 atoms, with no surface and no hydrogen of their own. A learned potential cooled each from a melt, at 3 K/ps from 1,900 to 700 K, at no pressure. r²SCAN relaxed the cells to zero pressure, though a cube keeps a shear stress of about 1 GPa, and aged them: it put a vacancy (neutral, and +2) or a proton at each O, or a hydride beside each metal atom, relaxed, undid that and relaxed again, and kept any form that was over 0.04 eV lower with no O–O or metal–metal bond. A wider search can still find lower ones. A sputtered or ALD film isn't made so, and its structure may differ.", "known_errors": "An initial-state shift can have the wrong sign beside a defect: in our first 450 or so defects, r²SCAN's hole added 0.4 to 1.0 eV at a hydroxyl, and took 0.3 to 1.0 eV from a metal with trapped electrons, 0.2 ± 0.1 from a hydride's metal and 0.1 ± 0.2 from an O beside a vacancy. Beside a charged defect that was alone, with no free carriers, the shifts would be roughly 0.2 eV higher for each positive charge and lower for each negative one, which can be 100% of them, and that isn't added. The few drawn atoms leave the zero of the shifts with a hole unsure by about 0.04 eV, or 8% of a shift of 0.5 eV. In five defects' cells, a cutoff of 600 eV or four k-points moved r²SCAN's shifts by at most 0.01 eV, or 2% of their mean size. Between gases, such shifts were within about 5% of those of PySCF with all electrons, though each metal had only two or three gases. No larger cell was tried, and no second code has repeated a film.", "lab_check": "Against hydroxyls' measured O 1s shifts in eight crystalline hydroxides and oxyhydroxides, r²SCAN's were 14% (0.16 eV) off on average, mostly too small, which passes our bar of 25%. LAK's and HSE06's were 12% off. In amorphous InGaZnO₄, ZnGa₂O₄ and ZnAl₂O₄, seven separations of O 1s from a metal's line, less the same in that metal's own oxide, were 92% (0.23 eV) off in r²SCAN, which misses that bar, though the sources themselves scatter by 0.1 to 0.3 eV. The shifts of metal–metal bonds in GaSe and InSe had the right sign and were 33% too small, but are too few for a test. No shift at a vacancy or a hydride was checked.", "series": "XPS shifts: added H atoms in amorphous InGaZnO₄ (cooled at 3 K/ps)", "cell": {"name": "cell 2, site 92", "atoms_with_no_defect": "In24 Ga24 Zn24 O96", "side_Å": 12.95, "film's_density_g/cm³": 5.88}, "charge": "+1", "hydrogen_is": "a hydroxyl", "atoms_within_4_Å_of_the_defect_or_described_below,_by_their_numbers_in_this_cell,_xyz_in_Å": "H 168: 0.00 0.00 0.00; O 83: -0.41 -0.44 0.79; O 72: 0.96 0.69 -1.22; Zn 48: 0.72 -1.71 1.73; In 13: -0.36 0.90 2.42; O 124: 0.39 2.50 1.02; Ga 25: 1.66 -0.76 -2.20; Zn 66: 2.20 1.80 -0.37; Zn 56: -1.50 -1.06 -2.49; O 92: -1.01 -2.62 -1.48; O 89: -2.47 1.86 0.80; Ga 32: -1.15 3.00 0.12; Zn 54: 0.36 1.96 -2.59; O 108: 2.36 -2.13 -1.04; O 140: -2.66 0.42 -2.19; O 148: 0.26 -0.98 -3.34; In 0: -2.03 -2.88 0.28; O 125: -0.28 -1.00 3.47; O 116: -0.43 -3.24 1.61; O 82: -1.09 3.01 -1.75; O 103: 2.58 -1.74 1.97; O 87: -3.46 -1.31 -0.10; O 106: 1.70 1.22 3.11", "about_this_form": ["The film doesn't go back once this defect is undone, so its changes include a lasting rearrangement."], "atoms": [{"line": "O 1s of atom 83", "is": "a hydroxyl's O", "neighbours_(and_how_many_O_each_metal_has)": "Zn at 1.94 Å (4 O), In at 2.11 Å (5 O); H at 0.990 Å", "from_the_defect_Å": 0.99, "in_the_perfect_film": "Zn at 1.91 Å (4 O), Zn at 1.97 Å (4 O), In at 2.08 Å (5 O), In at 2.56 Å (6 O)", "moved_from_there_Å": 0.32, "initial-state_shift_in_r²SCAN_eV": 0.4, "of_which_the_change_from_the_perfect_film_eV": 0.7, "shift_with_the_hole_eV": {"r²SCAN": 0.98, "LAK": 1.11, "HSE06": 0.98}}, {"line": "Ga 2p of atom 25", "is": "the most changed metal within 4 Å", "neighbours": "O at 1.81, 1.82, 1.88 and 1.92 Å; nearest metal Zn at 3.05 Å", "from_the_defect_Å": 2.86, "in_the_perfect_film": "O at 1.79, 1.83, 1.90 and 1.91 Å; nearest metal Zn at 2.98 Å", "moved_from_there_Å": 0.08, "initial-state_shift_in_r²SCAN_eV": 0.05, "of_which_the_change_from_the_perfect_film_eV": -0.16, "shift_with_the_hole_eV": {"r²SCAN": 0.05, "LAK": 0.04, "HSE06": 0.09}}], "other_atoms_within_4_Å": {"columns": "the atom (and its neighbours), its distance from the defect in Å, its initial-state shift in r²SCAN, and the change in that from the perfect film, in eV", "rows": ["O 72 (GaZn2, was GaZn3) 1.70 0.30 -0.41", "Zn 48 (4 O) 2.54 0.27 -0.09", "In 13 (5 O) 2.61 0.29 0.06", "O 124 (InGa2Zn) 2.72 0.32 -0.13", "Zn 66 (4 O) 2.86 0.59 0.07", "Zn 56 (4 O) 3.10 0.03 0.12", "O 92 (In2Zn) 3.17 -0.19 0.27", "O 89 (InGaZn) 3.19 0.00 0.04", "Ga 32 (4 O) 3.22 0.04 0.03", "Zn 54 (4 O) 3.27 0.22 -0.07", "O 108 (Ga3) 3.35 1.01 0.02", "O 140 (In3Zn) 3.47 -0.33 0.00", "O 148 (InGaZn, was In2Ga) 3.49 -0.33 -0.21", "In 0 (5 O, was 6 O) 3.53 0.14 0.04", "O 125 (In2GaZn) 3.62 0.22 0.22", "O 116 (In2Zn2) 3.65 0.43 0.09", "O 82 (In2GaZn) 3.65 0.26 -0.04", "O 103 (InGaZn2) 3.68 0.64 0.01", "O 87 (In3Ga) 3.70 0.21 -0.04", "O 106 (InGaZn2) 3.74 0.04 0.02"]}, "initial-state_shifts_in_r²SCAN_of_the_cell's_95_O_other_than_a_hydroxyl's": {"mean_change_from_the_perfect_film_of_the_13_within_4_Å_eV": -0.01, "greatest_eV": {"here": 1.01, "at_the_same_sites_in_the_perfect_film": 0.99}, "number_over_+0.8_eV": {"here": 3, "at_the_same_sites_in_the_perfect_film": 5}}, "rough_addition_to_the_shifts_beside_the_defect_if_it_were_alone,_with_no_background_or_free_carriers,_as_a_point_charge_in_the_film's_calculated_static_permittivity_eV": 0.2, "mean_seconds_for_one_hole_on_16_vCPUs,_with_the_last_two_starting_from_r²SCAN's_orbitals": {"the start in PBEsol": 230, "r²SCAN": 340, "LAK": 384, "HSE06": 2238}, "run_times": ["r²SCAN ground state, with core levels and field gradients, in VASP, 2 runs (168 to 169 atoms): 750 to 777 s each on 16 vCPUs (AMD EPYC, Intel Xeon).", "single points with a core hole in r²SCAN, then LAK, then HSE06, in VASP, 2 runs (169 atoms): 2,819 to 3,569 s each on 16 vCPUs (AMD EPYC, Intel Xeon).", "LAK ground state, with core levels and field gradients, in VASP (169 atoms): 741 s on 16 vCPUs (AMD EPYC).", "HSE06 ground state, with core levels and field gradients, in VASP (169 atoms): 4,098 s on 16 vCPUs (AMD EPYC)."]}